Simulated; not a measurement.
{"series": "Wet etching of SiF₃–N(SiH₃)₂, with 1 further water molecule", "what_changes": "the etchant", "about": "These values are gathered from the members' own records, and the series may have further members that aren't given here. A pair of members is compared in the methods that have both. The methods disagree on it if two put it in opposite orders, each by more than any stated margin, and it's otherwise too close to tell if one is within that margin. Signs are counted likewise. A percentage is null where the mean size is within the margin. Agreement between methods doesn't show that they're right.", "quantities": [{"quantity": "the free-energy barrier at 25 °C, in kJ/mol, as the largest rise from the separate reactants, their complex or an intermediate", "methods_and_checks": ["Each cluster is a free molecule, whose name gives the bond that breaks after a dash, or as atoms 1 and 2 of its SMILES, and one step's rate isn't a film's etch rate. The functionals' values are def2-TZVPD single points by PySCF 2.15.1, in SMD water unless another continuum is named, on B3LYP-D4's structures, which a learned potential proposed, and with B3LYP-D4's vibrations. Any CCSD(T) is Psi4 1.11's DLPNO, with MP2's correction to the basis limit and ωB97M-V's solvation. The separate reactants are the cluster alone, and the etchant with its waters, each at 1 mol/L but for water, which is pure. Every method's barrier is along the path whose top is the lowest found by ωB97M-V, though it may start from a minimum beside that path, and every method's highest free energy is on that same path, which needn't be the lowest by the other methods. These calculations missed their check against measurements. ωB97M-V's barriers are 13 kJ/mol (17%) off on average for molecules in water, and order 49 of 53 clearly different pairs rightly, but its differences are about as far off as the measured ones are large. Against films' etch rates it's 27 kJ/mol (30%) off for Si, Ge and their compounds, and 44 (54%) too low for metals' oxides. It orders only 24 of 35 clear pairs of films rightly, and wrongly makes nitride faster than silica in dilute HF, and Ge slower than Si in H₂O₂.", {"for": ["OH⁻", "H₃O⁺ (hydrolysis)", "F⁻", "HF₂⁻"], "about": "The continuum alone hydrates a small ion too weakly, so with few waters the separate reactants lie too high, by tens of kJ/mol where there are none, and the levels above them are too low. The barrier can still be much higher, with so little water to carry a proton or hydrate the group that leaves."}, {"for": ["OH⁻", "H₃O⁺ (hydrolysis)"], "about": "Water's own path also runs in such a bath, so a barrier above water's doesn't mean that this etchant slows the step."}], "members": [{"member": "water", "note": "Associative. Its record lists a doubt.", "ωB97M-V": 62.0, "PBE0-D3(BJ)": 60.4, "r²SCAN-D4": 52.0, "LC-ωPBE-D3(BJ)": 59.0, "CCSD(T)": 77.2, "ωB97M-V in C-PCM": 73.1}, {"member": "OH⁻", "note": "Associative.", "ωB97M-V": 96.2, "PBE0-D3(BJ)": 86.2, "r²SCAN-D4": 80.8, "LC-ωPBE-D3(BJ)": 92.0, "CCSD(T)": 97.2, "ωB97M-V in C-PCM": 98.0}, {"member": "H₃O⁺ (hydrolysis)", "note": "Associative.", "ωB97M-V": 86.5, "PBE0-D3(BJ)": 93.7, "r²SCAN-D4": 93.0, "LC-ωPBE-D3(BJ)": 90.6, "CCSD(T)": 93.4}, {"member": "HF", "note": "Associative.", "ωB97M-V": 59.8, "PBE0-D3(BJ)": 66.8, "r²SCAN-D4": 56.2, "LC-ωPBE-D3(BJ)": 63.5, "CCSD(T)": 71.7, "ωB97M-V in C-PCM": 78.7}, {"member": "F⁻", "note": "Associative.", "ωB97M-V": 73.3, "PBE0-D3(BJ)": 69.7, "r²SCAN-D4": 61.7, "LC-ωPBE-D3(BJ)": 70.0, "CCSD(T)": 81.5, "ωB97M-V in C-PCM": 70.1}, {"member": "HF₂⁻", "note": "Associative.", "ωB97M-V": 45.9, "PBE0-D3(BJ)": 50.6, "r²SCAN-D4": 43.9, "LC-ωPBE-D3(BJ)": 49.4, "CCSD(T)": 49.4, "ωB97M-V in C-PCM": 47.8}, {"member": "H₃PO₄", "note": "Associative.", "ωB97M-V": 42.6, "PBE0-D3(BJ)": 38.7, "r²SCAN-D4": 32.2, "LC-ωPBE-D3(BJ)": 36.3, "ωB97M-V in C-PCM": 47.1}]}, {"quantity": "the path's highest free energy above the separate reactants at 25 °C, in kJ/mol", "methods_and_checks": ["Each cluster is a free molecule, whose name gives the bond that breaks after a dash, or as atoms 1 and 2 of its SMILES, and one step's rate isn't a film's etch rate. The functionals' values are def2-TZVPD single points by PySCF 2.15.1, in SMD water unless another continuum is named, on B3LYP-D4's structures, which a learned potential proposed, and with B3LYP-D4's vibrations. Any CCSD(T) is Psi4 1.11's DLPNO, with MP2's correction to the basis limit and ωB97M-V's solvation. The separate reactants are the cluster alone, and the etchant with its waters, each at 1 mol/L but for water, which is pure. Every method's barrier is along the path whose top is the lowest found by ωB97M-V, though it may start from a minimum beside that path, and every method's highest free energy is on that same path, which needn't be the lowest by the other methods. These calculations missed their check against measurements. ωB97M-V's barriers are 13 kJ/mol (17%) off on average for molecules in water, and order 49 of 53 clearly different pairs rightly, but its differences are about as far off as the measured ones are large. Against films' etch rates it's 27 kJ/mol (30%) off for Si, Ge and their compounds, and 44 (54%) too low for metals' oxides. It orders only 24 of 35 clear pairs of films rightly, and wrongly makes nitride faster than silica in dilute HF, and Ge slower than Si in H₂O₂.", {"for": ["OH⁻", "H₃O⁺ (hydrolysis)", "F⁻", "HF₂⁻"], "about": "The continuum alone hydrates a small ion too weakly, so with few waters the separate reactants lie too high, by tens of kJ/mol where there are none, and the levels above them are too low. The barrier can still be much higher, with so little water to carry a proton or hydrate the group that leaves."}, {"for": ["OH⁻", "H₃O⁺ (hydrolysis)"], "about": "Water's own path also runs in such a bath, so a barrier above water's doesn't mean that this etchant slows the step."}], "members": [{"member": "water", "ωB97M-V": 62.0, "PBE0-D3(BJ)": 60.4, "r²SCAN-D4": 52.0, "LC-ωPBE-D3(BJ)": 59.0, "CCSD(T)": 77.2, "ωB97M-V in C-PCM": 73.1}, {"member": "OH⁻", "ωB97M-V": 28.4, "PBE0-D3(BJ)": 32.3, "r²SCAN-D4": 26.6, "LC-ωPBE-D3(BJ)": 31.8, "CCSD(T)": 32.2, "ωB97M-V in C-PCM": 34.1}, {"member": "H₃O⁺ (hydrolysis)", "ωB97M-V": 86.5, "PBE0-D3(BJ)": 93.7, "r²SCAN-D4": 93.0, "LC-ωPBE-D3(BJ)": 90.6, "CCSD(T)": 93.4}, {"member": "HF", "ωB97M-V": 59.8, "PBE0-D3(BJ)": 66.8, "r²SCAN-D4": 56.2, "LC-ωPBE-D3(BJ)": 63.5, "CCSD(T)": 71.7, "ωB97M-V in C-PCM": 78.7}, {"member": "F⁻", "ωB97M-V": 30.2, "PBE0-D3(BJ)": 33.9, "r²SCAN-D4": 28.5, "LC-ωPBE-D3(BJ)": 35.4, "CCSD(T)": 32.6, "ωB97M-V in C-PCM": 33.3}, {"member": "HF₂⁻", "ωB97M-V": 34.4, "PBE0-D3(BJ)": 41.5, "r²SCAN-D4": 33.2, "LC-ωPBE-D3(BJ)": 41.3, "CCSD(T)": 40.7, "ωB97M-V in C-PCM": 35.4}, {"member": "H₃PO₄", "ωB97M-V": 42.6, "PBE0-D3(BJ)": 38.7, "r²SCAN-D4": 32.2, "LC-ωPBE-D3(BJ)": 36.3, "ωB97M-V in C-PCM": 47.1}]}, {"quantity": "the free energy of the whole reaction with the neutral reagent, between separate molecules with no explicit water at 25 °C, in kJ/mol", "methods_and_checks": ["Each cluster is a free molecule, whose name gives the bond that breaks after a dash, or as atoms 1 and 2 of its SMILES, and one step's rate isn't a film's etch rate. The functionals' values are def2-TZVPD single points by PySCF 2.15.1, in SMD water unless another continuum is named, on B3LYP-D4's structures, which a learned potential proposed, and with B3LYP-D4's vibrations. Any CCSD(T) is Psi4 1.11's DLPNO, with MP2's correction to the basis limit and ωB97M-V's solvation. The separate reactants are the cluster alone, and the etchant with its waters, each at 1 mol/L but for water, which is pure.", "Against eight measured equilibria, ωB97M-V's net reactions are 28 kJ/mol (109%) too favourable for the four in which HF replaces a borate's OH, and 6 (47%) off on average for the rest.", {"for": ["HF"], "about": "Against the NBS tables (Wagman et al., J. Phys. Chem. Ref. Data 11, Suppl. 2, 1982), ωB97M-V in SMD hydrates a lone HF 14 kJ/mol (43%) too weakly, and a water 4 kJ/mol (16%) too strongly, which by itself makes the side with HF too high."}], "members": [{"member": "water", "ωB97M-V": -38.2, "PBE0-D3(BJ)": -36.5, "r²SCAN-D4": -42.2, "LC-ωPBE-D3(BJ)": -33.6, "CCSD(T)": -39.1, "ωB97M-V in C-PCM": -42.2}, {"member": "HF", "ωB97M-V": -50.0, "PBE0-D3(BJ)": -47.3, "r²SCAN-D4": -57.0, "LC-ωPBE-D3(BJ)": -43.2, "CCSD(T)": -53.4, "ωB97M-V in C-PCM": -51.4}, {"member": "H₃PO₄", "ωB97M-V": -13.8, "PBE0-D3(BJ)": -12.5, "r²SCAN-D4": -17.3, "LC-ωPBE-D3(BJ)": -10.6, "CCSD(T)": -16.5, "ωB97M-V in C-PCM": -17.0}], "agreement": {"margin": 4.0, "all methods": {"on_each_member's_sign": {"agree": 3, "disagree": 0}, "on_each_pair's_order": {"agree": 3, "disagree": 0}}, "PBE0-D3(BJ) against ωB97M-V": {"on_each_member's_sign": {"agree": 3, "disagree": 0}, "on_each_pair's_order": {"agree": 3, "disagree": 0}, "mean_difference": 1.9, "mean_absolute_difference_as_percent_of_the_mean_size": 5.6, "mean_absolute_difference_in_changes_between_members_as_percent_of_their_mean_size": 3.9}, "r²SCAN-D4 against ωB97M-V": {"on_each_member's_sign": {"agree": 3, "disagree": 0}, "on_each_pair's_order": {"agree": 3, "disagree": 0}, "mean_difference": -4.83, "mean_absolute_difference_as_percent_of_the_mean_size": 14.2, "mean_absolute_difference_in_changes_between_members_as_percent_of_their_mean_size": 9.7}, "LC-ωPBE-D3(BJ) against ωB97M-V": {"on_each_member's_sign": {"agree": 3, "disagree": 0}, "on_each_pair's_order": {"agree": 3, "disagree": 0}, "mean_difference": 4.87, "mean_absolute_difference_as_percent_of_the_mean_size": 14.3, "mean_absolute_difference_in_changes_between_members_as_percent_of_their_mean_size": 9.9}, "CCSD(T) against ωB97M-V": {"on_each_member's_sign": {"agree": 3, "disagree": 0}, "on_each_pair's_order": {"agree": 3, "disagree": 0}, "mean_difference": -2.33, "mean_absolute_difference_as_percent_of_the_mean_size": 6.9, "mean_absolute_difference_in_changes_between_members_as_percent_of_their_mean_size": 6.9}, "ωB97M-V in C-PCM against ωB97M-V": {"on_each_member's_sign": {"agree": 3, "disagree": 0}, "on_each_pair's_order": {"agree": 3, "disagree": 0}, "mean_difference": -2.87, "mean_absolute_difference_as_percent_of_the_mean_size": 8.4, "mean_absolute_difference_in_changes_between_members_as_percent_of_their_mean_size": 7.2}}}]}